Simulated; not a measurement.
{"formula": "LaRh2Si", "space_group": "Cmcm", "property": "electric field gradients and quadrupole couplings", "method": {"name": "r²SCAN", "program": "dft", "known_error": "In our tests on 74 crystals, 83 quadrupole couplings of various elements lay typically 10% from the measured ones, and within 25% four times in five, though small ones can be far off."}, "notes": ["The gradients are for atoms at rest. Vzz is the tensor's principal value of largest size. A coupling is the size of eQVzz/h, for the isotope's tabulated quadrupole moment Q (Stone, IAEA, INDC(NDS)-0833, 2021). A site's number counts its element's sites in the structure's order."], "caution": "Some of these results are doubtful; see the notes after them.", "structure": {"cell": {"a": 4.096, "b": 17.99, "c": 4.091}, "sites": [["La", "4c", 0, 0.0971, 0.25], ["Rh", "4c", 0, 0.4509, 0.25], ["Rh", "4c", 0, 0.7506, 0.25], ["Si", "4c", 0, 0.3189, 0.25]], "relaxed_in": "r²SCAN", "starting_structure": "a guess, made by putting other elements into another crystal's structure, and relaxing or resizing it with learned potentials"}, "values": {"sites": {"La": {"Vzz_1e21_V_per_m2": -3.3, "asymmetry": 0.52, "Vzz_axis": "along a", "isotope": "139La", "quadrupole_coupling_size_MHz": 16.4, "highest_NQR_line_MHz": 3.42}, "Rh1": {"Vzz_1e21_V_per_m2": -9.33, "asymmetry": 0.99}, "Rh2": {"Vzz_1e21_V_per_m2": 2.74, "asymmetry": 0.1}, "Si": {"Vzz_1e21_V_per_m2": -1.66, "asymmetry": 0.0}}}, "ground_state": {"method": "r²SCAN", "program": "dft", "energy_above_hull_meV_per_atom": 0, "magnetic_order": "none"}, "notes_on_the_results": {"notes": ["At Rh1, Rh2 and Si, a coarser mesh of k-points may change the gradient by up to a quarter, or by 0.04 × 10²¹ V/m² where it is small.", "Where the asymmetry is near 1, Vzz's sign and axis say little.", "The remaining notes are on the crystal's structure and ground state.", "Learned potentials relaxed some other structures of this formula and put them higher, and DFT didn't calculate them, so one may still be lower."]}, "run_times": {"this_property": ["r²SCAN single point with electric field gradients, 2 runs (8 atoms): 14 s (1,404 k-points) and 23 s (2,720 k-points) on 16 vCPUs (AMD EPYC)."]}}